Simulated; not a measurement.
{"formula": "Ba2PuO2(AsO4)2", "space_group": "C2/m", "property": "relaxed structure and formation energy", "method": {"name": "r²SCAN+U (U = 1 eV on Pu)", "program": "dft", "known_error": "On 18 oxides and halides of Np and Pu in our tests, each left out of the fit of its elements' energies, it missed measured formation enthalpies by 0.04 eV per atom on average, but, partly against estimated enthalpies, it put some halides 0.05 to 0.27 too low."}, "notes": ["A learned potential took the relaxation's first steps, and DFT finished it. No distortion of lower symmetry was looked for, except any that an order of spins or orbitals brings, so the crystal may be unstable against one.", "The values with spin–orbit coupling rest on a further run, with no atom moved and the spins started along c. All the others leave it out.", "The hull is built from a list of measured and predicted phases of these elements, in the same method. Most of those were relaxed by a learned potential and then loosely by DFT, which in a few left the potential's cell as it was.", "The energies of the metals with a U, and of O₂, F₂ and Cl₂, each have a shift that is fitted to measured formation enthalpies.", "The density takes Pu's mass number as 244.", "A label such as O1 counts that element's sites, in the structure's order.", "The formation energy is relative to bcc Ba, Pu's fitted energy, black As (not its usual form) and O₂'s fitted energy.", "Our list of phases has no other structure of this formula, so none was compared.", "The moments on plutonium are the spins alone, without the orbital moment, which opposes the spin and is usually as large or larger. The real moments on plutonium, and their order, may be quite different, or they may vanish.", "Plutonium has no stable isotope, so this crystal is radioactive.", "The formation energy isn't corrected for spin–orbit coupling.", "In our tests on NpO₂ and PuO₂, the gap in r²SCAN+U was 0.9 to 1.4 eV too narrow (against the measured gaps in McCleskey et al., J. Appl. Phys. 113, 013515, 2013).", "With spin–orbit coupling a gap in r²SCAN+U is usually too narrow, so it needn't be nearer the real one than the gap without.", "r²SCAN+U can choose the wrong magnetic order, or give one to a crystal that really has none."], "caution": "Some of these results are doubtful; see the notes after them.", "values": {"formation_energy_eV_per_atom": -2.466, "energy_above_hull_meV_per_atom": 0, "band_gap_eV": 2.19, "gap_is_direct": false, "least_direct_gap_eV": 2.25, "density_g_per_cm3": 5.5, "volume_Å3_per_atom": 16.67, "magnetic_order": "ferromagnetic", "kind_of_order_is_decided_in_this_method": false, "net_moment_μB_per_formula_unit": 2.0, "band_gap_with_spin_orbit_eV": 2.03, "dimensions_of_bonding": 3, "is_polar": false, "nearest_neighbours_Å": {"As–O": 1.67, "Pu–O": 1.74, "Ba–O": 2.63}, "neighbours": {"Ba": "9 O at 2.63 to 3.09 Å [2 more O at 3.52 Å]", "Pu": "6 O (2 at 1.74 and 4 at 2.31 Å, the nearest two 180° apart) [PuO₆ octahedron, uneven bonds, angles 82 to 98°]", "As": "4 O (2 at 1.67 and 2 at 1.72 Å) [AsO₄ tetrahedron, angles 102 to 112°]", "O1": "1 Pu at 1.74 Å", "O2": "1 As at 1.67 Å and 3 Ba (1 at 2.97 and 2 at 3.09 Å)", "O3": "1 As at 1.67 Å and 2 Ba at 2.63 and 2.73 Å", "O4": "1 As at 1.72 Å, 1 Pu at 2.31 Å and 2 Ba at 2.96 and 3.00 Å"}, "shortest_distances_of_other_pairs_Å": {"Ba–As": 3.43}, "lowest_mixture_of_other_formulas": [{"formula": "Ba2As2O7", "space_group": "P-1", "share_of_atoms": 0.733, "formation_energy_eV_per_atom": -2.374, "structure_is_from": "the Materials Project"}, {"formula": "PuO2", "space_group": "Fm-3m", "share_of_atoms": 0.2, "formation_energy_eV_per_atom": -3.613, "structure_is_from": "the Materials Project"}, {"formula": "O2", "share_of_atoms": 0.067}], "energy_above_that_mixture_meV_per_atom": -3}, "structure": {"cell": {"a": 12.703, "b": 5.703, "c": 7.114, "beta": 104.05}, "sites": [["Ba", "4i", 0.3363, 0, 0.2889], ["Pu", "2a", 0, 0, 0], ["As", "4i", 0.35, 0, 0.7759], ["O", "4i", 0.01, 0, 0.7597], ["O", "4i", 0.2295, 0, 0.6164], ["O", "4i", 0.4519, 0, 0.6664], ["O", "8j", 0.1411, 0.2656, 0.0696]], "relaxed_in": "r²SCAN+U (U = 1 eV on Pu)", "before_relaxation": {"source": "a guess, made by putting other elements into another crystal's structure, and relaxing or resizing it with learned potentials", "space_group": "C2/m", "cell": {"a": 12.741, "b": 5.641, "c": 7.155, "beta": 103.34}, "sites": [["Ba", "4i", 0.3363, 0, 0.2889], ["Pu", "2a", 0, 0, 0], ["As", "4i", 0.3512, 0, 0.7743], ["O", "4i", 0.0181, 0, 0.7624], ["O", "4i", 0.2315, 0, 0.6155], ["O", "4i", 0.454, 0, 0.6649], ["O", "8j", 0.1418, 0.262, 0.0722]]}}, "notes_on_the_results": {"notes": ["Another state ties with parallel spins, which are shown by convention.", "The lowest orders that were compared lie within 1 meV per magnetic atom of each other, so in this method the crystal would order only below about 10 K, if at all, unless other pairs of spins couple more strongly.", "Through its 9 O, Ba shares edges with 5 Ba, 1 Pu and 4 As, and corners with 2 Ba, 2 Pu and 1 As. Through its 6 O, Pu shares edges with 2 Ba, and corners with 4 Ba and 4 As. Through its 4 O, As shares edges with 4 Ba, and corners with 1 Ba and 2 Pu.", "The magnetic order is undecided, since the lowest states are too close to rank with confidence.", "The gap depends on the order: in r²SCAN+U and on the same k-points, another state, with opposed spins and no net moment, has a gap that is 0.11 eV wider.", "Occupations of the f shells' natural orbitals, out of 1 for each spin, with U = 1 eV on Pu: Pu, majority 0.99 × 2, 0.69, 0.36, 0.35, 0.10, 0.08 and minority 0.62, 0.26 × 2, 0.09 × 2, 0.03, 0.00. These 5f orbitals are found without spin–orbit coupling, which would mix them, so the real states are combinations of them.", "The electrons with a U may settle in several states, and this is the lowest that a search found in this cell.", "The band gap is indirect, from a point near k = (0.22, 0, −0.23) to the zone-boundary point k = (0.5, 0.5, −0.5). Both edges of the gap belong to the majority spin. The least direct gap within one spin lies at the zone-boundary point k = (0.5, 0.5, −0.5). Here k is in the reciprocal axes of the conventional cell."]}, "run_times": {"relaxation_and_ground_state": ["The learned potential PET-OMat, first guess at the structure, which DFT may not use (15 atoms): 7 s on 4 vCPUs (AMD EPYC).", "r²SCAN+U single point, 10 runs: from 7 s (15 atoms, 30 k-points, light settings) to 33 s (15 atoms, 48 k-points, spin-polarised) on 4 vCPUs (AMD EPYC), summing to 3.6 min.", "r²SCAN+U single point, 8 runs (spin-polarised): from 7 s (30 atoms, 18 k-points, light settings) to 2.3 min (30 atoms, 120 k-points) on 16 vCPUs, summing to 4.4 min.", "r²SCAN+U search for the lowest filling of the orbitals, 2 runs (15 atoms, 15 k-points, spin-polarised, light settings): 10 to 12 s each on 4 vCPUs (AMD EPYC).", "r²SCAN+U relaxation (15 atoms, 48 k-points, spin-polarised, 9 steps): 43 s on 16 vCPUs (AMD EPYC).", "r²SCAN+U single point with band energies, 2 runs (15 atoms, 240 k-points, spin-polarised): 50 s (bands at 32 k-points) and 72 s (bands at 94 k-points) on 16 vCPUs (Intel Xeon).", "r²SCAN+U single point with band energies (15 atoms, 30 k-points, bands at 13 k-points, spin-polarised): 28 s on 4 vCPUs (AMD EPYC).", "r²SCAN+U+SOC single point with band energies, 2 runs (15 atoms, 30 k-points): 29 s (bands at 13 k-points) and 4.5 min (with a search for the band edges over many further k-points) on 16 vCPUs (AMD EPYC).", "Together these used 3.5 vCPU-hours."]}}